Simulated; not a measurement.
{"formula": "Mn4Co3Ni", "space_group": "I4/mmm", "property": "orbital make-up of the electronic states", "method": {"name": "r²SCAN, with Löwdin's projections of the states", "program": "our DFT code", "known_error": "In our tests on 61 crystals, our DFT code and VASP agreed within 0.05 eV on a centre and 1 point on a share nine times in ten, but another choice of orbitals often changes a share by 10 to 60% of itself, and typically moves a centre by 0.1 eV, or by 0.3 for an early metal's d and 0.7 for a metal's p."}, "notes": ["Our DFT code projects the states on free atoms' orbitals, made orthogonal by Löwdin's method, and our own script averages over energy, so counts and shares are approximate.", "A shell's centre is the mean energy of the middle 80% of its filled states, over all its element's atoms, and its marks are the means around their 10% and 90% points. Its count includes its share of the bonds, so a formally empty shell has one too.", "Energies are from the Fermi level, and states are counted down to −12 eV. A shell may have gaps between its marks, so its centre is a mean and needn't be a level. Weight in a distant band can pull a mark far out, and the centre too.", "Densities of states are of both spins, and are converged to about 5%, except beside narrow peaks and in dips. Those at the Fermi level are averaged over about 0.1 eV, so beside a steep edge they take in its tail.", "The rest of the states lies in shells that aren't named, such as most elements' outer s, or in no orbital, as between the atoms. Most metals' empty p shells aren't projected on, so their neighbours' counts and shares take in part of that weight.", "The remaining notes are on the crystal's structure and ground state.", "r²SCAN puts the magnetic metals Cr, Fe and Co too low in energy beside many of their compounds, so one that has been made can seem unstable, most of all where that element is among its competing phases.", "r²SCAN can give a metal moments that are too large, or that the real one lacks, and can choose the wrong order.", "r²SCAN's large moments on Mn made several metals' volumes over 5% too large in our tests."], "structure": {"cell": {"a": 4.046, "c": 11.446}, "sites": [["Mn", "8g", 0, 0.5, 0.1266], ["Co", "2a", 0, 0, 0], ["Co", "4e", 0, 0, 0.25], ["Ni", "2b", 0, 0, 0.5]], "relaxed_in": "r²SCAN", "starting_structure": "a calculated one from the Alexandria database"}, "values": {"filled_shells": {"Mn 3d": {"electrons_per_atom": 5.7, "centre_eV": -2.14, "lower_mark_eV": -4.2, "upper_mark_eV": -0.7}, "Co 3d": {"electrons_per_atom": 7.9, "centre_eV": -1.77, "lower_mark_eV": -3.7, "upper_mark_eV": -0.6}, "Ni 3d": {"electrons_per_atom": 8.7, "centre_eV": -2.41, "lower_mark_eV": -4.0, "upper_mark_eV": -1.1}}, "states_at_the_fermi_level_per_eV_per_atom": 0.78, "mean_states_per_eV_per_atom_in_ranges_from_the_fermi_level": {"−1.5 to 0 eV": 2.02, "−0.3 to 0 eV": 0.74, "0 to 0.3 eV": 0.54, "0 to 1.5 eV": 0.35}, "shares_at_the_fermi_level_percent": {"Co 3d": 43, "Mn 3d": 43, "Ni 3d": 4, "the rest": 11}, "states_at_the_fermi_level_per_eV_per_atom_of_its_element": {"Mn 3d": 0.67, "Co 3d": 0.9, "Ni 3d": 0.22}}, "ground_state": {"method": "r²SCAN", "program": "our DFT code", "energy_above_hull_meV_per_atom": 48, "magnetic_order": "ferromagnetic"}, "notes_on_the_results": {"notes": ["Within 1.5 eV of the Fermi level the density of states, per eV and atom and averaged over about 0.1 eV, is highest (3.26) at −1.05 eV. It stays above half of that from −1.88 to −0.63 eV, which reaches beyond those 1.5 eV. Within 1.5 eV of the Fermi level it is lowest (0.14) at +0.50 eV."]}, "run_times": {"this_property": ["Our DFT code, r²SCAN single point with density of states (8 atoms, 9×9×9 k-mesh, 17×17×17 k-mesh for the density of states, spin-polarised): 37 s on 16 vCPUs (AMD EPYC)."]}}